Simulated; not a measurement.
{"formula": "Pb7O4(BO3)Br3", "space_group": "C2/c", "property": "relaxed structure and ground state", "method": {"name": "vdW-DF2", "program": "VASP 6.6.1", "in_general": "The crystal is relaxed with density functional theory in VASP, a plane-wave PAW code, using vdW-DF2, a nonlocal van der Waals functional, with spin. DFT starts from a learned potential's guess (PET-MAD or PET-OMat) where that lies near the starting structure, and from the starting structure too where the guess goes far. A few collinear magnetic orders are tried wherever a moment survives, and the relaxation keeps the starting symmetry unless such an order lowers it. All this is at 0 K, for perfectly ordered crystals, without zero-point energy, spin–orbit coupling or a Hubbard U. VASP gives the energies, forces and stresses, and our own optimiser moves the atoms and the cell, with the stress corrected for the finite cutoff.", "caveats": ["Spin–orbit coupling, which is left out, may narrow this gap. In our tests on 186 insulators with lead, pooled over methods from PBE and r²SCAN to hybrids and G₀W₀, it took 0.3 eV off the gap in the median, and up to 1.4."]}, "structure": {"cell": {"a": 17.183, "b": 9.216, "c": 22.315, "beta": 97.57}, "sites": [["Pb", "8f", 0.0316, 0.1532, 0.9487], ["Pb", "8f", 0.0363, 0.2403, 0.1138], ["Pb", "8f", 0.1094, 0.4615, 0.5151], ["Pb", "8f", 0.1134, 0.366, 0.6816], ["Pb", "8f", 0.1477, 0.2296, 0.2845], ["Pb", "8f", 0.1853, 0.0659, 0.5774], ["Pb", "8f", 0.2362, 0.1686, 0.8547], ["B", "8f", 0.2179, 0.0037, 0.7147], ["O", "8f", 0.0142, 0.3476, 0.0194], ["O", "8f", 0.0639, 0.0447, 0.0505], ["O", "8f", 0.1005, 0.2628, 0.5879], ["O", "8f", 0.1397, 0.4214, 0.1248], ["O", "8f", 0.191, 0.1085, 0.1754], ["O", "8f", 0.2317, 0.0262, 0.2768], ["O", "8f", 0.2293, 0.1422, 0.6931], ["Br", "4c", 0.25, 0.25, 0], ["Br", "4e", 0, 0.9792, 0.25], ["Br", "8f", 0.0746, 0.4567, 0.8434], ["Br", "8f", 0.1696, 0.1415, 0.418]], "relaxed_in": "vdW-DF2", "starting_structure": "a measured one from the Crystallography Open Database", "before_relaxation": {"space_group": "C2/c", "cell": {"a": 16.197, "b": 8.928, "c": 21.278, "beta": 97.88}, "sites": [["Pb", "8f", 0.0327, 0.1523, 0.9465], ["Pb", "8f", 0.0384, 0.2387, 0.1143], ["Pb", "8f", 0.1122, 0.4602, 0.5144], ["Pb", "8f", 0.1144, 0.3654, 0.6833], ["Pb", "8f", 0.1393, 0.2347, 0.2827], ["Pb", "8f", 0.1901, 0.0647, 0.5756], ["Pb", "8f", 0.2295, 0.1655, 0.8533], ["B", "8f", 0.2165, 0.0036, 0.716], ["O", "8f", 0.0158, 0.3455, 0.0181], ["O", "8f", 0.066, 0.0442, 0.0491], ["O", "8f", 0.1024, 0.2611, 0.5892], ["O", "8f", 0.1428, 0.4212, 0.1253], ["O", "8f", 0.1899, 0.1037, 0.1706], ["O", "8f", 0.2286, 0.0388, 0.279], ["O", "8f", 0.2336, 0.1463, 0.6986], ["Br", "4c", 0.25, 0.25, 0], ["Br", "4e", 0, 0.9516, 0.25], ["Br", "8f", 0.0765, 0.4611, 0.8505], ["Br", "8f", 0.1693, 0.1418, 0.417]]}}, "values": {"volume_Å3_per_atom": 24.33, "density_g_per_cm3": 6.87, "formation_energy_eV_per_atom": -1.53, "band_gap_eV": 1.96, "least_direct_gap_eV": 2.0, "magnetic_order": "none"}, "measured": ["Measured at an unlisted temperature: a = 16.197 Å, b = 8.928 Å, c = 21.278 Å and β = 97.88° (Dong et al., Inorganic Chemistry, 2013; COD 4336254). The relaxed volume is 14.9% larger. In the measured cell, the relaxed fractional coordinates put every atom within 0.25 Å of its measured place."], "notes_on_the_results": {"notes": ["Relaxed Pb₇O₄(BO₃)Br₃: space group C2/c, 72 atoms in the primitive cell, 24.33 Å³ per atom, 6.87 g/cm³", "Neighbours: Pb1 has 4 O at 2.43 to 2.52 Å, 3 Br (1 at 3.73, 1 at 3.79 and 1 at 3.88 Å) and 7 Pb at 3.76 to 4.07 Å [1 more Br at 4.56 Å]. Pb2 has 3 O (1 at 2.31, 1 at 2.38 and 1 at 2.43 Å), 3 Br (1 at 3.58, 1 at 3.63 and 1 at 3.99 Å) and 9 Pb at 3.76 to 4.13 Å [1 more O at 3.08 Å]. Pb3 has 4 O at 2.40 to 2.66 Å, 3 Br (1 at 3.64, 1 at 3.87 and 1 at 3.88 Å) and 4 Pb at 3.80 to 3.89 Å [1 more Br at 4.01 Å]. Pb4 has 4 O (2 at 2.28 to 2.41 and 2 at 2.86 to 2.88 Å, the nearest two 82° apart), 3 Br (1 at 3.31, 1 at 3.85 and 1 at 4.13 Å) and 6 Pb at 3.81 to 4.17 Å [1 more Br at 4.59 Å]. Pb5 has 3 O (1 at 2.38, 1 at 2.41 and 1 at 2.86 Å, the nearest two 83° apart) and 3 Br (1 at 3.06, 1 at 3.44 and 1 at 3.48 Å). Pb6 has 4 O (2 at 2.33 to 2.36 and 2 at 2.69 to 2.70 Å, the nearest two 80° apart) and 3 Br (1 at 3.60, 1 at 3.63 and 1 at 3.66 Å) [1 more Br at 4.39 Å]. Pb7 has 3 O (1 at 2.28, 1 at 2.49 and 1 at 2.54 Å) and 3 Br (1 at 3.30, 1 at 3.45 and 1 at 3.83 Å) [1 more O at 3.60 Å]. B has 3 O (2 at 1.39 and 1 at 1.40 Å). O1, O2 and O3 have 4 Pb at 2.28 to 2.52 Å. O4 has 4 Pb at 2.28 to 2.66 Å. O5 and O7 have 1 B at 1.39 Å and 3 Pb at 2.41 to 2.86 Å. O6 has 1 B at 1.40 Å and 3 Pb (1 at 2.38, 1 at 2.49 and 1 at 2.88 Å). Br1 has 8 Pb at 3.30 to 3.88 Å. Br2 has 6 Pb (2 at 3.44, 2 at 3.99 and 2 at 4.13 Å, the nearest two 96° apart). Br3 has 7 Pb at 3.31 to 3.87 Å. Br4 has 6 Pb (1 at 3.06 and 5 at 3.45 to 3.73 Å). The shortest Pb–B distance is 3.00 Å.", "Formation energy: −1.530 eV per atom, from fcc Pb (space group Fm-3m), α-rhombohedral B (space group R-3m), O₂ molecules and solid Br₂ (space group Cmce).", "Magnetism: no moments survive from a start with parallel spins.", "Band gap (vdW-DF2): 1.96 eV, indirect, from a point near k = (0.28, 0.39, 0.13) to Γ. At their nearest, the two edges' k-points lie 0.29 Å⁻¹ apart. The least direct gap is 2.00 eV, at Γ. Spin–orbit coupling, which is left out, may narrow this gap. In our tests on 186 insulators with lead, pooled over methods from PBE and r²SCAN to hybrids and G₀W₀, it took 0.3 eV off the gap in the median, and up to 1.4. Here k is in the reciprocal axes of the conventional cell."]}, "run_times": {"this_calculation": ["The learned potential PET-MAD, first guess at the structure, which DFT may not use (72 atoms): 17 s on 4 vCPUs (AMD EPYC).", "VASP, vdW-DF2 single point (72 atoms, 4 k-points, spin-polarised, light settings): 31 min on 32 vCPUs (Intel Xeon).", "The learned potential PET-OMat, finite-difference Hessian to precondition DFT's relaxation, 2 runs (72 atoms): 18 to 27 s each on 4 vCPUs (AMD EPYC).", "VASP, vdW-DF2 relaxation, 2 runs (72 atoms): 1.9 h (15 k-points, 3 steps) and 2.9 h (4 k-points, 9 steps) on 32 vCPUs (Intel Xeon).", "VASP, vdW-DF2 single point with band energies (72 atoms, 9 k-points, bands at 79 k-points): 5.0 h on 32 vCPUs (Intel Xeon).", "Together these used 330 vCPU-hours."]}}